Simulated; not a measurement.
{"material": "P4₁2₁2 TeO₂(100) on Fm-3m Ni(100)", "what": "A dielectric film's permittivity, and the inverse capacitance of its ideal interface, calculated in r²SCAN+rVV10", "check_against_measurements": "The interface capacitance from this method failed its check against measurements, so it is only an ideal, abrupt interface's and shouldn't be taken for a real device's. On six measured capacitors it did worse than guessing, being about 60 m²/F too low for two of amorphous Al₂O₃, for which sapphire stood in, and from 7 too low to 9 too high for the others. The permittivities were far better than guessing, but also missed the bars that were set beforehand: the static one through a few crystals with soft modes, and the electronic one narrowly.", "cell": {"method": "Both lattices are from r²SCAN+rVV10 in VASP, and the electrode is strained to fit the film. This is the pair's smallest fit, whose faces needn't be those that would grow. The learned potential PET-MAD, with D3's dispersion, relaxed 32 placings and chose the endings and how the two lie. The potential has no spin, so it held the electrode rigid, with stand-ins for any Fe or Co. r²SCAN+rVV10 in our DFT code then relaxed the stack to 0.01 eV/Å, within any symmetry that it nearly had, and with the electrode's last 3 Å held where that potential left it. In DFT the electrode started as a ferromagnet. It wasn't searched for unstable modes, and nothing tests whether the two would react.", "film": {"bulk_lattice_lengths_A": [4.776, 4.776, 7.6], "atoms": 60, "thickness_between_outer_atoms_A": 23.3, "plane_at_the_interface_before_relaxing": "1 Te"}, "electrode": {"bulk_lattice_lengths_A": [3.469, 3.469, 3.469], "atoms": 36, "thickness_between_outer_atoms_A": 8.8, "plane_at_the_interface_before_relaxing": "6 Ni", "strain_in_the_plane": "+3.3% and −2.6%"}, "shortest_distance_across": "1.98 Å, from the electrode's Ni to the film's O"}, "definitions": "The permittivity is along the film's normal. For a film of thickness t, 1/C per area is t/(ε ε₀) plus this one interface's inverse capacitance, and a capacitor's other interface adds its own. t counts from where the film would begin if all its atoms had the density of its middle, and each Å by which that plane is moved into the film adds 11.29/ε m²/F. A negative value only means that the film acts thinner than t. The added oxide thickness is the same quantity in Å of SiO₂. The electrode's imperfect screening is included. A small part of that, the Fermi level's rise within its bands, was worked out from its levels outside the program. Here t counts from 1.04 Å above the electrode's highest atom. Our DFT code's own output counts t from the input's dielectric_boundary, midway between the two sides, and lacks that small part, so it prints another value.", "with_relaxed_ions": {"method": "r²SCAN+rVV10, on 6×4 k-points with 0.15 eV of Gaussian smearing. A charged sheet over the film draws in 3×10¹² electrons per cm², and the values come from a straight line through the potential's change in the film. The ions relax in its field, at 0 K, with the film free along its normal and in shear but clamped in its plane. Constant forces cancel those that the first relaxation left.", "program": "Our DFT code (PAW, 500 eV)", "known_error": "The permittivity was a median of 4% from measurements at room temperature, on 39 crystals, but four of the five measured above 30 came out 18 to 110% too high. The inverse capacitance failed its check, and in trials on about 40 stacks a thicker film, a tighter relaxation or an electrode's finer k-mesh moved it by up to 0.8 m²/F, but for one that then fell into another structure.", "warnings": ["Some of these results are doubtful; see the notes after them."], "moment_of_the_cell_bohr_magnetons": 26.4, "errors_from_the_lines_bend_and_any_leak_alone": {"permittivity": 0.4, "inverse_capacitance_m2_per_F": 0.1}, "static_permittivity": 21.2, "inverse_interface_capacitance_m2_per_F": -0.7, "added_oxide_thickness_A": -0.2, "notes_on_the_results": {"warnings": ["The gate stack's results may be inaccurate because the permittivity varies by 2.0% near the middle of the film. Use a thicker film of one material."]}}, "with_frozen_ions": {"method": "r²SCAN+rVV10, on 6×4 k-points with 0.15 eV of Gaussian smearing. A charged sheet over the film draws in 3×10¹² electrons per cm², and the values come from a straight line through the potential's change in the film. The ions are frozen.", "program": "Our DFT code (PAW, 500 eV)", "known_error": "The permittivity was 5% too high on average, against 36 measured crystals. This inverse capacitance wasn't compared with measurements. A k-mesh twice as fine moved it by up to 0.3 m²/F on ten electrodes. VASP repeated it within 0.5 on five of the six stacks that had a value in both codes.", "moment_of_the_cell_bohr_magnetons": 26.4, "errors_from_the_lines_bend_and_any_leak_alone": {"permittivity": 0.02, "inverse_capacitance_m2_per_F": 0.1}, "electronic_permittivity": 5.02, "inverse_interface_capacitance_m2_per_F": -0.9, "added_oxide_thickness_A": -0.3}, "bulk_crystal": {"method": "The dielectric response of the film's bulk crystal in r²SCAN+rVV10, along the film's normal, at 0 K and in a fixed cell", "program": "our DFT code", "known_error": "Against measurements, the electronic value was 5% too high on average (41 crystals). The static one was a median of 5% off (43), but up to 60% too high where a mode is soft, and over three times too high in rutile.", "pressure_at_this_lattice_GPa": 0.4, "static_permittivity": 21.1, "electronic_permittivity": 5.02}, "structure": {"about": "As relaxed above. The first 60 atoms are the film's.", "cell_in_the_plane_A": [[4.776, 0.0], [0.0, 7.6]], "symbols": "Te O O O O Te Te O O O O Te Te O O O O Te Te O O O O Te Te O O O O Te Te O O O O Te Te O O O O Te Te O O O O Te Te O O O O Te Te O O O O Te Ni Ni Ni Ni Ni Ni Ni Ni Ni Ni Ni Ni Ni Ni Ni Ni Ni Ni Ni Ni Ni Ni Ni Ni Ni Ni Ni Ni Ni Ni Ni Ni Ni Ni Ni Ni", "positions_A": "4.43 7.59 39.63; 2.90 6.54 39.47; 1.43 4.23 38.66; 3.86 1.60 38.91; 0.61 7.03 38.07; 1.99 5.64 37.67; 2.26 2.11 37.45; 3.40 3.48 36.84; 0.53 5.30 36.22; 2.89 0.65 36.41; 1.01 2.46 35.82; -0.09 3.86 35.18; 4.39 0.07 35.07; 3.22 6.28 34.55; 1.52 4.27 33.90; 3.88 1.49 33.93; 0.85 7.12 33.37; 2.04 5.77 32.85; 2.28 1.95 32.60; 3.44 3.35 32.06; 0.47 5.26 31.52; 2.85 0.51 31.51; 1.05 2.42 30.95; -0.09 3.83 30.42; 4.45 0.03 30.20; 3.31 6.22 29.67; 1.52 4.30 29.13; 3.90 1.45 29.09; 0.92 7.14 28.56; 2.06 5.73 28.02; 2.28 1.93 27.80; 3.40 3.35 27.25; 0.45 5.24 26.74; 2.84 0.52 26.67; 1.01 2.39 26.17; -0.10 3.82 25.62; 4.45 0.02 25.39; 3.32 6.20 24.87; 1.54 4.28 24.38; 3.89 1.42 24.24; 0.93 7.11 23.76; 2.08 5.69 23.24; 2.26 1.90 22.97; 3.35 3.33 22.40; 0.46 5.17 21.99; 2.78 0.49 21.83; 0.96 2.33 21.35; -0.09 3.82 20.81; 4.44 0.02 20.62; 3.51 6.05 20.10; 1.62 4.27 19.64; 3.83 1.15 19.24; 1.27 7.28 19.29; 2.08 5.76 18.56; 2.37 1.92 17.97; 3.81 3.18 17.82; 0.24 5.59 17.68; 2.64 0.75 16.47; 1.47 3.31 16.58; 4.58 4.34 16.32; 0.10 1.84 6.00; 3.69 3.11 7.73; 0.10 1.84 9.46; 3.69 3.08 11.20; 0.14 1.78 12.94; 3.69 3.09 14.45; 0.10 6.91 6.00; 3.69 0.57 7.73; 0.10 6.91 9.46; 3.69 0.57 11.19; 0.10 6.97 12.98; 3.78 0.64 14.84; 0.10 4.37 6.00; 3.69 5.64 7.73; 0.11 4.37 9.48; 3.69 5.67 11.20; 0.12 4.38 12.86; 3.63 5.68 14.54; 2.49 1.84 6.00; 1.30 3.11 7.73; 2.49 1.84 9.46; 1.30 3.08 11.19; 2.50 1.78 12.92; 1.34 3.07 14.62; 2.49 6.91 6.00; 1.30 0.57 7.73; 2.50 6.91 9.46; 1.30 0.57 11.18; 2.49 6.95 12.94; 1.36 0.53 14.83; 2.49 4.37 6.00; 1.30 5.64 7.73; 2.49 4.37 9.48; 1.30 5.68 11.19; 2.48 4.38 12.85; 1.26 5.62 14.55"}, "run_times": ["structure search with the learned potential PET-MAD and D3 (96 atoms): 303 s on 16 vCPUs (AMD EPYC).", "r²SCAN+rVV10 relaxation of the stack in our DFT code (96 atoms): 1,704 s on 32 vCPUs (AMD EPYC).", "r²SCAN+rVV10 gating of the stack with frozen ions in our DFT code (96 atoms): 2,237 s on 32 vCPUs (AMD EPYC).", "r²SCAN+rVV10 gating of the stack with relaxed ions in our DFT code (96 atoms): 5,877 s on 60 vCPUs (Intel Xeon).", "r²SCAN+rVV10 dielectric response of the bulk crystal in our DFT code (12 atoms): 99 s on 16 vCPUs (AMD EPYC)."]}